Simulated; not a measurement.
{"material": "amorphous Al₆₇B₃₃ oxynitride with 24% N", "nominal_atomic_percent": {"Al": 28.64, "B": 14.11, "N": 13.74, "O": 43.51}, "how_its_cells_were_made": "The learned potential PET-MAD-S 1.6 cooled 6 melts of about 101 atoms (starting temperature 3200 to 4000 K) at 88 to 110 K/ps, with its pressure corrected to DFT's, to 45% of their starting temperature, and then to 300 K in a few ps. VASP, in r²SCAN+rVV10 without spin, then relaxed each glass's atoms and volume at 0 K. Springs kept the hot anions from pairing. So fast a quench leaves more disorder than a real glass has, and the composition may really crystallise or unmix.", "caution": "Some of these results are doubtful; see the notes after them.", "cell": "Number 3 of 6. One cell's values scatter about the glass's.", "atoms_in_the_cell": {"Al": 28, "B": 14, "N": 14, "O": 42}, "structure": {"method": "A learned potential's quench, last relaxed in r²SCAN+rVV10 by our DFT code.", "cubic_cell_side_angstrom": 10.166, "positions_angstrom": {"Al": [[6.42, 0.77, 4.13], [7.85, 0.33, 9.94], [7.8, 3.61, 3.35], [4.02, 5.59, 6.88], [10.01, 7.08, 4.04], [1.48, 4.78, 4.52], [1.08, 1.54, 6.76], [3.74, 7.7, 1.9], [2.56, 9.48, 7.21], [4.6, 0.98, 6.37], [9.99, 8.55, 7.72], [2.84, 2.51, 4.62], [8.76, 8.86, 2.65], [4.84, 5.96, 0.01], [3.86, 10.13, 3.08], [2.73, 2.6, 1.97], [4.42, 8.46, 5.28], [4.62, 8.3, 8.57], [8.12, 1.64, 6.87], [6.67, 8.0, 0.06], [8.69, 4.9, 5.99], [7.06, 4.63, 0.63], [4.79, 3.51, 8.36], [9.25, 9.9, 5.07], [0.68, 1.72, 10.0], [5.7, 3.74, 5.16], [7.1, 9.3, 7.06], [2.22, 9.19, 0.27]], "B": [[0.22, 5.83, 7.89], [5.34, 1.34, 1.37], [1.86, 6.96, 6.4], [1.03, 7.19, 1.85], [5.18, 6.17, 4.36], [8.39, 2.85, 0.4], [3.85, 4.86, 2.96], [9.26, 8.25, 0.45], [6.92, 7.75, 4.4], [8.54, 4.23, 8.29], [7.27, 6.35, 3.11], [10.1, 2.52, 4.88], [5.55, 1.29, 9.19], [1.76, 3.82, 8.37]], "N": [[4.99, 1.72, 8.09], [4.82, 4.88, 4.0], [0.77, 7.02, 7.27], [8.19, 7.33, 3.73], [9.92, 7.75, 1.6], [9.61, 1.4, 5.74], [1.22, 3.03, 5.38], [6.17, 1.06, 0.19], [9.02, 5.45, 7.71], [8.02, 9.01, 0.9], [6.39, 8.67, 8.59], [6.03, 6.97, 3.55], [2.7, 3.99, 3.26], [8.31, 3.9, 9.64]], "O": [[10.03, 5.55, 4.96], [3.39, 9.57, 1.48], [9.07, 1.66, 0.25], [7.62, 3.05, 1.55], [1.22, 6.51, 3.07], [0.86, 9.96, 7.45], [4.82, 7.77, 0.41], [3.79, 8.34, 3.56], [2.73, 0.92, 6.38], [0.04, 8.86, 4.06], [4.76, 0.09, 4.72], [5.55, 0.57, 2.51], [4.25, 6.49, 8.43], [4.39, 2.53, 5.44], [0.92, 0.07, 0.1], [7.35, 4.66, 4.95], [4.34, 2.24, 1.32], [2.39, 5.71, 5.94], [9.41, 3.1, 3.87], [8.12, 0.55, 8.22], [8.23, 3.36, 7.17], [8.0, 10.12, 3.76], [1.11, 2.52, 8.33], [4.44, 9.28, 6.93], [5.34, 4.4, 6.89], [6.61, 2.52, 4.09], [1.05, 4.94, 8.59], [6.47, 8.44, 5.46], [9.5, 8.11, 9.31], [6.68, 6.28, 0.24], [8.75, 8.89, 6.46], [7.54, 5.21, 2.42], [6.72, 0.78, 6.11], [4.0, 5.77, 1.81], [3.0, 8.99, 8.88], [1.55, 2.81, 0.79], [2.11, 7.5, 1.04], [4.75, 6.69, 5.59], [5.38, 4.27, 9.87], [3.09, 3.95, 8.08], [2.54, 8.11, 6.01], [2.72, 1.32, 3.31]]}}, "density": {"method": "The volume that VASP's r²SCAN+rVV10 gave after the learned potential's quench.", "known_error": "It was 4% from the measured density (root mean square) in 45 oxide glasses and dense films.", "g_per_cm3": 2.8}, "thermal_conductivity": {"method": "Calculated by the harmonic theory of Allen and Feldman, in r²SCAN+rVV10 without spin, by our plane-wave PAW DFT code. That relaxed the cell's atoms again at its volume, to 0.003 eV/Å, and found its force constants by perturbation theory, at 500 eV and Γ. They were interpolated to 4×4×4 wavevectors, with the long-ranged forces of the Born charges. A mode's diffusivity sums its couplings to the others by the heat flux, and we gave that sum's delta function a Gaussian's standard deviation of 1.7 meV, which is four spacings of the lower half of the modes. The modes have Bose–Einstein statistics, and the structure is frozen at every temperature. Anharmonicity, the long free paths of sound waves, any electrons' heat and a film's interfaces are left out.", "known_error": "It usually reads low, and it failed its check on films. For about 55 bulk oxide glasses at room temperature, it gave a median 0.8 of the measured value, and 0.65 to 1.1 for eight in ten. About a quarter of those were measured as diffusivities, which we multiplied by our own heat capacities. For 19 oxide and nitride films the median was 0.8 too, but that range was 0.5 to 1.6, and it predicted the changes between one laboratory's films no better than assuming none. In–Zn and In–Ga–Zn oxides read 0.45 to 0.75, and no oxide of Hf or Zr could be checked. Other temperatures are nearly unchecked, and the cold values can be much lower still, as Si₃N₄'s was at 100 K.", "at_300_k_w_per_m_k": 1.24, "along_x_y_and_z_at_300_k_w_per_m_k": [1.15, 1.26, 1.3], "by_temperature_w_per_m_k": {"100 K": 0.493, "150 K": 0.764, "200 K": 0.972, "250 K": 1.12, "300 K": 1.24, "400 K": 1.38, "500 K": 1.47, "600 K": 1.52}}, "dielectric_response": {"method": "Perturbation theory in r²SCAN+rVV10 by our DFT code, on a shifted 2×2×2 mesh, with the ions' part from the harmonic modes at Γ. One soft mode can dominate that part in a cell.", "known_error": "These weren't themselves checked against measurements. In 356 oxide cells both constants were a median 2% above those of a method in VASP, whose static constant erred by about 25% against measured oxides. That one was 1.6 to 1.8 times too high for five of nine films with much La or Zr, and only 0.4 to 0.6 of the four highest measured constants, those of Nb₂O₅, SrTa₂O₆, LaLuO₃ and a bismuth borate.", "electronic_dielectric_constant": 2.96, "static_dielectric_constant": 8.1, "mean_born_charges_e": {"Al": 2.79, "B": 2.07, "N": -2.07, "O": -1.86}}, "notes_on_the_results": {"caution": ["In this cell, as last relaxed in r²SCAN+rVV10 by our DFT code, boron has only two neighbours within 2 Å at 1 of 14 sites. The learned potential's fast quench often leaves such atoms, which a real glass needn't have. In r²SCAN+rVV10, cells with them typically have a harmonic mode at 1,800 to 2,100 cm⁻¹, which cells without them lack."]}, "run_times": ["r²SCAN+rVV10 relaxation, perturbation theory with a field and Allen–Feldman sums in our DFT code (98 atoms): 283 s on 16 vCPUs (AMD EPYC)."]}